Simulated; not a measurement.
{"formula": "La6SiN4", "space_group": "Cmcm", "property": "magnetic ground state among collinear orders", "method": {"name": "r²SCAN", "program": "dft", "known_error": "On metals with no moment on V to Ni or in an f shell in our tests, it told rightly whether a magnet has a net moment or is an antiferromagnet in 4 of 7, gave moments to 7 of 18 that have no magnetic order, and made weak magnets' moments several times too large. Its competing phases and elements may have used any of our builds. Put on one zero, their energies agreed within 0.13 meV per atom in nine of ten, but about one magnetic run in fifty ended in another state."}, "notes": ["The moments are spins alone, and a site's is that within a sphere whose radius is about 0.4 of its atom's shortest bond.", "A label such as La4 counts that element's sites, in the structure's order."], "caution": "Some of these results are doubtful; see the notes after them.", "structure": {"cell": {"a": 3.837, "b": 12.577, "c": 19.704}, "sites": [["La", "4a", 0, 0, 0], ["La", "4c", 0, 0.149, 0.25], ["La", "8f", 0, 0.2782, 0.5781], ["La", "8f", 0, 0.4576, 0.1501], ["Si", "4c", 0, 0.8351, 0.25], ["N", "8f", 0, 0.0845, 0.1216], ["N", "8f", 0, 0.3595, 0.039]], "relaxed_in": "r²SCAN", "starting_structure": "a calculated one from the Alexandria database"}, "values": {"magnetic_order": "antiferromagnetic", "kind_of_order_is_decided_in_this_method": true, "net_moment_μB_per_formula_unit": 0.0, "site_moments_μB": {"La4": [0.03, -0.03], "Si": [0.01, -0.01], "N2": [0.01, -0.01]}, "list_of_orders": [{"order": "an opposed order", "energy_meV_per_magnetic_atom": -0.5}, {"order": "parallel spins", "energy_meV_per_magnetic_atom": 0}, {"order": "the ground state's order (spins opposed in all of the La4–La4 pairs at 3.83 Å and all at 6.00 Å)", "energy_meV_per_magnetic_atom": 0.2}]}, "ground_state": {"method": "r²SCAN", "program": "dft", "energy_above_hull_meV_per_atom": 16}, "notes_on_the_results": {"notes": ["By their coarse meshes of k-points, the list's energies can be several meV off.", "Spins are opposed in all of the La4–La4 pairs at 3.84 Å and in none at 3.94 Å. Each spin is spread over several atoms or lies between them. The spin density's absolute value adds up to 0.71 μB per formula unit, and the moments within atomic spheres, without their signs, to 0.09. The state that counts as parallel spins has a net moment of 0.62 μB per formula unit. DFT often gives a metal weak moments that the real one lacks, so this one's may not be real.", "This is the lowest state found from 15 collinear starts. The list's distances and energies, per magnetic atom, are from rougher runs with fewer k-points, on the structure relaxed from parallel spins. With the two compared states relaxed and with the full k-points, this state lies 6.6 meV per magnetic atom below parallel spins. Most of the moment lies outside the spheres of the atoms that count as magnetic, so these energies aren't couplings between those atoms' spins. The list leaves out the starts that lost their opposed spins, or that were compared only on other k-points, and some higher states. With the full k-points, the start that is lowest in the list ends 3.7 meV per magnetic atom above this order, before either is relaxed. On the structure relaxed from parallel spins, this order lies 3.7 meV per magnetic atom below them with the full k-points, and 3.9 below them with a finer mesh. The atoms that count as magnetic here are 1/3 of the La.", "Another opposed order of its spins, which wasn't relaxed, may lie as low, and would have somewhat different moments and bands."]}}